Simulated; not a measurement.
{"formula": "Sr3In2Ga9", "space_group": "Immm", "property": "electric field gradients and quadrupole couplings", "method": {"name": "r²SCAN", "program": "dft", "known_error": "In our tests on 74 crystals, 83 quadrupole couplings of various elements lay typically 10% from the measured ones, and within 25% four times in five, though small ones can be far off."}, "notes": ["The gradients are for atoms at rest. Vzz is the tensor's principal value of largest size. A coupling is the size of eQVzz/h, for the isotope's tabulated quadrupole moment Q (Stone, IAEA, INDC(NDS)-0833, 2021). A site's number counts its element's sites in the structure's order.", "Spin–orbit coupling is left out, which can move the gradients at and beside In. In our tests it moved some heavy elements' by next to nothing, and Bi's in Bi₂Se₃ by over half."], "caution": "Some of these results are doubtful; see the notes after them.", "values": {"sites": {"Sr1": {"Vzz_1e21_V_per_m2": 1.71, "asymmetry": 0.0, "isotope": "87Sr", "quadrupole_coupling_size_MHz": 12.6, "highest_NQR_line_MHz": 2.11}, "Sr2": {"Vzz_1e21_V_per_m2": 1.92, "asymmetry": 0.87, "isotope": "87Sr", "quadrupole_coupling_size_MHz": 14.2, "highest_NQR_line_MHz": 2.21}, "In": {"Vzz_1e21_V_per_m2": -7.93, "asymmetry": 0.7, "isotope": "115In", "quadrupole_coupling_size_MHz": 148, "highest_NQR_line_MHz": 23.7}, "Ga1": {"Vzz_1e21_V_per_m2": 3.75, "asymmetry": 0.04, "Vzz_axis": "along b", "isotope": "69Ga", "quadrupole_coupling_size_MHz": 15.5, "highest_NQR_line_MHz": 7.75}, "Ga2": {"Vzz_1e21_V_per_m2": -4.82, "asymmetry": 1.0, "isotope": "69Ga", "quadrupole_coupling_size_MHz": 19.9, "highest_NQR_line_MHz": 11.5}, "Ga3": {"Vzz_1e21_V_per_m2": 1.92, "asymmetry": 0.59, "Vzz_axis": "towards a neighbouring In", "isotope": "69Ga", "quadrupole_coupling_size_MHz": 7.94, "highest_NQR_line_MHz": 4.19}}}, "structure": {"cell": {"a": 4.407, "b": 10.411, "c": 13.757}, "sites": [["Sr", "2a", 0, 0, 0], ["Sr", "4i", 0, 0, 0.3175], ["In", "4h", 0, 0.216, 0.5], ["Ga", "2d", 0.5, 0, 0.5], ["Ga", "8l", 0, 0.2641, 0.158], ["Ga", "8l", 0, 0.3755, 0.3333]], "relaxed_in": "r²SCAN", "starting_structure": "a calculated one from the Alexandria database"}, "ground_state": {"method": "r²SCAN", "program": "dft", "energy_above_hull_meV_per_atom": 84, "magnetic_order": "none"}, "notes_on_the_results": {"notes": ["At Ga3, a coarser mesh of k-points changes the gradient by 10%.", "By Löwdin's projections, Ga1's p orbital along the axis of Vzz holds 0.52 electrons, and the two across it 0.64 each on average; Ga2's p orbital along the axis of Vzz holds 0.75 electrons, and the two across it 0.62 each on average; Ga3's p orbital along the axis of Vzz holds 0.70 electrons, and the two across it 0.74 each on average. These counts move charge from anions to cations, so they compare only between sites with like neighbours, and to about 0.03 electron. In our tests an imbalance of under 0.2 electron followed the gradient poorly.", "At Sr1, Sr2 and In, a coarser mesh of k-points may change the gradient by up to a quarter, or by 0.04 × 10²¹ V/m² where it is small.", "Where the asymmetry is near 1, Vzz's sign and axis say little."]}, "run_times": {"this_property": ["r²SCAN single point with electric field gradients, 2 runs (14 atoms): 12 s (288 k-points) and 20 s (648 k-points) on 16 vCPUs (AMD EPYC).", "r²SCAN single point (14 atoms, 288 k-points): 21 s on 16 vCPUs (Intel Xeon).", "Together these used 14 vCPU-minutes."]}}